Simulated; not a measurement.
{"formula": "Mn3(PO4)2", "space_group": "P2_1/c", "property": "band gap", "method": {"name": "HSE06, without phonons or spin–orbit coupling", "program": "dft", "known_error": "We have no test on such salts of divalent manganese, and in our tests on ten ionic halides without moments, to which it gave 4 to 6 eV, HSE06 was 1.1 to 2.6 eV narrower than the measured band gap."}, "notes": ["The least direct gap is taken within one spin.", "HSE06's band edges were sought on its k-mesh, at points where the ground state's bands lie at or near their edges, and where its own levels pointed to a narrower gap. So a place that symmetry doesn't fix is usually taken from those bands, and is only rough.", "Excitations within a partly filled d shell can absorb light far below this gap.", "Coordinates of k are in the reciprocal axes of the conventional cell.", "The remaining notes are on the crystal's structure and ground state.", "r²SCAN+U can choose the wrong magnetic order, or give one to a crystal that really has none."], "caution": "The crystal's structure or ground state is in some doubt; see the notes after the results.", "values": {"band_gap_eV": 4.28, "gap_type": "between opposite spins", "valence_top_at": "near k = (0.11, 0, −0.5)", "conduction_bottom_at": "Γ", "least_direct_gap_eV": 4.54, "least_direct_gap_at": "Γ", "sizes_of_the_largest_moments_within_atomic_spheres_μB": {"Mn": 4.22}}, "structure": {"cell": {"a": 8.793, "b": 11.509, "c": 6.261, "beta": 98.9}, "sites": [["Mn", "4e", 0.0581, 0.115, 0.1514], ["Mn", "4e", 0.2744, 0.0747, 0.6686], ["Mn", "4e", 0.3656, 0.6944, 0.6261], ["P", "4e", 0.0875, 0.6393, 0.888], ["P", "4e", 0.3929, 0.086, 0.1922], ["O", "4e", 0.0646, 0.205, 0.604], ["O", "4e", 0.0722, 0.5678, 0.6765], ["O", "4e", 0.1251, 0.567, 0.0952], ["O", "4e", 0.2186, 0.7272, 0.8745], ["O", "4e", 0.2711, 0.0819, 0.9874], ["O", "4e", 0.2992, 0.1243, 0.3678], ["O", "4e", 0.4677, 0.5348, 0.7413], ["O", "4e", 0.4819, 0.6766, 0.3321]], "relaxed_in": "r²SCAN+U (U = 1.7 eV on Mn)", "starting_structure": "a calculated one from the Materials Project"}, "ground_state": {"method": "r²SCAN+U", "program": "dft", "energy_above_hull_meV_per_atom": 0, "band_gap_eV": 3.21, "magnetic_order": "ferrimagnetic", "kind_of_order_is_decided_in_this_method": false}, "notes_on_the_results": {"notes": ["The valence top is in the minority spin, and the conduction bottom in the other.", "The remaining notes are on the crystal's structure and ground state.", "The magnetic order is undecided, since the lowest states are too close to rank with confidence.", "The gap depends on the order: in r²SCAN+U and on the same k-points, another state, with opposed spins and no net moment, has a gap that is 0.22 eV wider."]}, "run_times": {"this_property": ["HSE06 single point with band energies (52 atoms, 12 k-points, bands at 7 k-points, spin-polarised): 2.2 min on 32 vCPUs (Intel Xeon)."]}}